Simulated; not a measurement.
{"formula": "CeS", "space_group": "Fm-3m", "property": "the elastic constants, and the bulk, shear and Young's moduli", "method": {"name": "small strains, starting from the crystal as relaxed in RPBE", "program": "our DFT code", "run_in": "RPBE", "as_run": ["Our DFT code strained the relaxed crystal, in RPBE."], "in_general": "The cell is strained slightly along each independent direction, its atoms are relaxed, and the elastic constants are read from the stresses, in the ground state's own method and magnetic order. The moduli are Hill's means for a dense polycrystal at 0 K. They say how a perfect crystal gives at first, and nothing of when it yields or breaks. Our DFT code, VASP or ABINIT gives the forces and stresses, and our own scripts fit the constants to them. Outside our DFT code they also relax the atoms, and they correct VASP's stress for its cutoff.", "caveats": ["The ground state's runs didn't search the filling of the open d or f shell, so a state of lower energy, perhaps with a gap, may have been missed."]}, "notes": ["Our DFT code strained the relaxed crystal, in RPBE."], "caution": "Some of these results are doubtful; see the notes after them.", "values": {"bulk_modulus_in_GPa": 67, "shear_modulus_in_GPa": 49, "Young's_modulus_in_GPa": 118}, "structure": {"cell": {"a": 5.758}, "sites": [["Ce", "4a", 0, 0, 0], ["S", "4b", 0.5, 0.5, 0.5]], "relaxed_in": "RPBE", "starting_structure": "a measured one from the Crystallography Open Database"}, "notes_on_the_results": {"notes": ["Elastic constants in GPa (atoms relaxed under strains of about 2%, averaged over magnetic domains): C₁₁ = 195, C₁₂ = 3.6, C₄₄ = 30.0.", "A polycrystal, by Hill's mean: bulk modulus 67.3 GPa, shear modulus 48.8 GPa, Young's modulus 118 GPa, Poisson's ratio 0.21. The crystal is so anisotropic that the mean is only a rough guide, since Reuss's and Voigt's bounds put the shear modulus between 41.4 and 56.3 GPa."]}, "run_times": {"this_calculation": ["Our DFT code, RPBE relaxation in a fixed cell for the elastic constants, 5 runs (4 atoms, 4,212 k-points, spin-polarised, 1 step): 15 to 62 s each on 16 vCPUs, summing to 4.1 min."]}}